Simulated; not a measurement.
{"formula": "CoAuZn6", "space_group": "P4/mmm", "property": "Bader charges", "method": {"name": "r²SCAN, with Bader's analysis of the density", "program": "our DFT code", "known_error": "In our tests on over 100 crystals, our DFT code's and VASP's mean charges of an element differed by 0.01 e in the median, and by about 0.3 e at most, in perchlorates, where our DFT code's match a calculation with all the electrons."}, "notes": ["Sites are numbered by element in the order of the structure's list, and are given only where an element's atoms differ by 0.05 e or more.", "A Bader charge is not an oxidation state: in a salt it's usually smaller, and in an alloy it also counts how the atoms share the space.", "Our own script averages the atoms' charges, and gives any maximum of the density on a bond between two like atoms of a non-metal or metalloid to those atoms.", "The values leave out spin–orbit coupling.", "The remaining notes are on the crystal's structure and ground state.", "r²SCAN puts the magnetic metals Cr, Fe and Co too low in energy beside many of their compounds, so one that has been made can seem unstable, most of all where that element is among its competing phases.", "r²SCAN can give a metal moments that are too large, or that the real one lacks, and can choose the wrong order."], "caution": "Some of these results are doubtful; see the notes after them.", "structure": {"cell": {"a": 3.767, "c": 7.787}, "sites": [["Co", "1a", 0, 0, 0], ["Au", "1b", 0, 0, 0.5], ["Zn", "1c", 0.5, 0.5, 0], ["Zn", "1d", 0.5, 0.5, 0.5], ["Zn", "4i", 0, 0.5, 0.2368]], "relaxed_in": "r²SCAN", "starting_structure": "a calculated one from the Alexandria database"}, "values": {"mean_charges_e": null}, "ground_state": {"method": "r²SCAN", "program": "our DFT code", "energy_above_hull_meV_per_atom": 65, "magnetic_order": "antiferromagnetic", "kind_of_order_is_decided_in_this_method": false}, "notes_on_the_results": {"notes": ["A run for this analysis departs from the ground state's: a moment differs by 0.43 μB. So one of the two isn't converged, or they are in different states. For that reason its figures, which follow, don't count as the crystal's values.", "Bader charges, in e, as each element's mean: Co −0.18, Au −0.85 and Zn +0.17.", "Where an element's atoms differ, their charges by site are: Zn1 +0.08, Zn2 +0.30 and Zn3 +0.16.", "The atoms' regions have mean volumes, in Å³, of: Co 13.4, Au 20.3 and Zn 12.8.", "The remaining notes are on the crystal's structure and ground state.", "The magnetic order is undecided, since a start with parallel spins from this structure ends lower.", "Relaxed from the crystal's structure, a start with parallel spins ends as low or lower, so the magnetic order is in doubt."]}, "run_times": {"this_property": ["Our DFT code, r²SCAN single point with Bader charges, 2 runs (16 atoms, 392 k-points, spin-polarised): 44 to 57 s each on 16 vCPUs (AMD EPYC)."]}}